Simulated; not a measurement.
{"formula": "C19H13ClN2", "space_group": "P-1", "property": "electric field gradients and quadrupole couplings", "method": {"name": "r²SCAN+rVV10", "program": "dft", "known_error": "In our tests on 74 crystals, 83 quadrupole couplings of various elements lay typically 10% from the measured ones, and within 25% four times in five, though small ones can be far off."}, "notes": ["The gradients are for atoms at rest. Vzz is the tensor's principal value of largest size. A coupling is the size of eQVzz/h, for the isotope's tabulated quadrupole moment Q (Stone, IAEA, INDC(NDS)-0833, 2021). A site's number counts its element's sites in the structure's order.", "Our tests had no ²H, and no ¹⁴N in a molecule. Where water or a CH₃, NH₃ or NH₄ group turns, a measured coupling is an average, and can be far smaller.", "The remaining notes are on the crystal's structure and ground state.", "In a crystal of molecules, the gap in r²SCAN+rVV10 was typically 35 to 45% narrower than by G₀W₀ in our tests."], "caution": "Some of these results are doubtful; see the notes after them.", "structure": {"cell": {"a": 3.886, "b": 11.511, "c": 15.571, "alpha": 91, "beta": 95.22, "gamma": 96.51}, "sites": [["C", "2i", 0.0179, 0.3697, 0.3666], ["C", "2i", 0.0178, 0.6088, 0.7887], ["C", "2i", 0.0478, 0.8414, 0.2112], ["C", "2i", 0.0654, 0.8328, 0.5768], ["C", "2i", 0.0752, 0.7033, 0.5578], ["C", "2i", 0.0748, 0.8472, 0.0332], ["C", "2i", 0.0941, 0.6751, 0.7171], ["C", "2i", 0.1075, 0.2466, 0.9296], ["C", "2i", 0.1244, 0.2497, 0.841], ["C", "2i", 0.1671, 0.5014, 0.2225], ["C", "2i", 0.2, 0.481, 0.3766], ["C", "2i", 0.2357, 0.937, 0.1757], ["C", "2i", 0.243, 0.9383, 0.0861], ["C", "2i", 0.2747, 0.5471, 0.3052], ["C", "2i", 0.2768, 0.792, 0.7271], ["C", "2i", 0.4284, 0.0325, 0.2287], ["C", "2i", 0.4381, 0.9728, 0.6846], ["C", "2i", 0.4376, 0.0683, 0.6305], ["C", "2i", 0.4675, 0.8532, 0.797], ["H", "2i", 0.0304, 0.8377, 0.2801], ["H", "2i", 0.0871, 0.8485, 0.964], ["H", "2i", 0.0994, 0.6444, 0.8532], ["H", "2i", 0.0982, 0.3227, 0.5001], ["H", "2i", 0.1795, 0.8852, 0.5267], ["H", "2i", 0.2014, 0.1473, 0.4201], ["H", "2i", 0.2275, 0.5511, 0.1661], ["H", "2i", 0.2699, 0.323, 0.813], ["H", "2i", 0.3386, 0.6904, 0.5427], ["H", "2i", 0.2852, 0.5162, 0.4411], ["H", "2i", 0.3892, 1.011, 0.0577], ["H", "2i", 0.418, 0.6336, 0.3148], ["H", "2i", 0.4639, 0.1837, 0.1414], ["N", "2i", 0.2645, 0.8648, 0.6593], ["N", "2i", 0.4356, 0.1499, 0.5875], ["Cl", "2i", 0.319, 0.3619, 0.9945]], "relaxed_in": "r²SCAN+rVV10", "starting_structure": "a measured one from the Crystallography Open Database"}, "values": {"sites": {"C1": {"Vzz_1e21_V_per_m2": 2.62, "asymmetry": 0.35}, "C2": {"Vzz_1e21_V_per_m2": 2.84, "asymmetry": 0.19}, "C3": {"Vzz_1e21_V_per_m2": 2.83, "asymmetry": 0.05}, "C4": {"Vzz_1e21_V_per_m2": 3.55, "asymmetry": 0.24}, "C5": {"Vzz_1e21_V_per_m2": -0.78, "asymmetry": 0.83}, "C6": {"Vzz_1e21_V_per_m2": 2.35, "asymmetry": 0.26}, "C7": {"Vzz_1e21_V_per_m2": 2.12, "asymmetry": 0.67}, "C8": {"Vzz_1e21_V_per_m2": -3.51, "asymmetry": 0.72}, "C9": {"Vzz_1e21_V_per_m2": 2.59, "asymmetry": 0.25}, "C10": {"Vzz_1e21_V_per_m2": 2.86, "asymmetry": 0.14}, "C11": {"Vzz_1e21_V_per_m2": 2.59, "asymmetry": 0.28}, "C12": {"Vzz_1e21_V_per_m2": 2.41, "asymmetry": 0.47}, "C13": {"Vzz_1e21_V_per_m2": 2.68, "asymmetry": 0.1}, "C14": {"Vzz_1e21_V_per_m2": 3.0, "asymmetry": 0.11}, "C15": {"Vzz_1e21_V_per_m2": -2.4, "asymmetry": 0.12}, "C16": {"Vzz_1e21_V_per_m2": 1.79, "asymmetry": 0.44}, "C17": {"Vzz_1e21_V_per_m2": 2.3, "asymmetry": 0.39}, "C18": {"Vzz_1e21_V_per_m2": -3.4, "asymmetry": 0.05}, "C19": {"Vzz_1e21_V_per_m2": 1.11, "asymmetry": 0.22}, "H1": {"Vzz_1e21_V_per_m2": 2.85, "asymmetry": 0.07, "isotope": "2H", "quadrupole_coupling_size_MHz": 0.197, "highest_NQR_line_MHz": 0.151}, "H2": {"Vzz_1e21_V_per_m2": 2.87, "asymmetry": 0.07, "isotope": "2H", "quadrupole_coupling_size_MHz": 0.198, "highest_NQR_line_MHz": 0.152}, "H3": {"Vzz_1e21_V_per_m2": 2.87, "asymmetry": 0.07, "isotope": "2H", "quadrupole_coupling_size_MHz": 0.199, "highest_NQR_line_MHz": 0.152}, "H4": {"Vzz_1e21_V_per_m2": 2.74, "asymmetry": 0.02, "isotope": "2H", "quadrupole_coupling_size_MHz": 0.19, "highest_NQR_line_MHz": 0.143}, "H5": {"Vzz_1e21_V_per_m2": 2.69, "asymmetry": 0.07, "isotope": "2H", "quadrupole_coupling_size_MHz": 0.186, "highest_NQR_line_MHz": 0.143}, "H6": {"Vzz_1e21_V_per_m2": 2.72, "asymmetry": 0.05, "isotope": "2H", "quadrupole_coupling_size_MHz": 0.188, "highest_NQR_line_MHz": 0.143}, "H7": {"Vzz_1e21_V_per_m2": 2.87, "asymmetry": 0.06, "isotope": "2H", "quadrupole_coupling_size_MHz": 0.199, "highest_NQR_line_MHz": 0.152}, "H8": {"Vzz_1e21_V_per_m2": 2.9, "asymmetry": 0.07, "isotope": "2H", "quadrupole_coupling_size_MHz": 0.2, "highest_NQR_line_MHz": 0.154}, "H9": {"Vzz_1e21_V_per_m2": 2.71, "asymmetry": 0.03, "isotope": "2H", "quadrupole_coupling_size_MHz": 0.187, "highest_NQR_line_MHz": 0.142}, "H10": {"Vzz_1e21_V_per_m2": 2.89, "asymmetry": 0.06, "isotope": "2H", "quadrupole_coupling_size_MHz": 0.2, "highest_NQR_line_MHz": 0.153}, "H11": {"Vzz_1e21_V_per_m2": 2.91, "asymmetry": 0.07, "isotope": "2H", "quadrupole_coupling_size_MHz": 0.201, "highest_NQR_line_MHz": 0.155}, "H12": {"Vzz_1e21_V_per_m2": 2.86, "asymmetry": 0.07, "isotope": "2H", "quadrupole_coupling_size_MHz": 0.197, "highest_NQR_line_MHz": 0.151}, "H13": {"Vzz_1e21_V_per_m2": 2.99, "asymmetry": 0.08, "isotope": "2H", "quadrupole_coupling_size_MHz": 0.206, "highest_NQR_line_MHz": 0.159}, "N1": {"Vzz_1e21_V_per_m2": -5.94, "asymmetry": 0.21, "isotope": "14N", "quadrupole_coupling_size_MHz": 2.93, "highest_NQR_line_MHz": 2.35}, "N2": {"Vzz_1e21_V_per_m2": -7.62, "asymmetry": 0.52, "isotope": "14N", "quadrupole_coupling_size_MHz": 3.77, "highest_NQR_line_MHz": 3.31}, "Cl": {"Vzz_1e21_V_per_m2": 34.5, "asymmetry": 0.1, "Vzz_axis": "towards a neighbouring C", "isotope": "35Cl", "quadrupole_coupling_size_MHz": 68.1, "highest_NQR_line_MHz": 34.1}}}, "ground_state": {"method": "r²SCAN+rVV10", "program": "dft", "energy_above_hull_meV_per_atom": 235, "magnetic_order": "none"}, "notes_on_the_results": {"notes": ["By Löwdin's projections, Cl's p orbital along the axis of Vzz holds 1.28 electrons, and the two across it 1.94 each on average. These counts move charge from anions to cations, so they compare only between sites with like neighbours, and to about 0.03 electron. In our tests such counts followed large changes of a gradient, but not always those of about 10%.", "Where the asymmetry is near 1, Vzz's sign and axis say little.", "The remaining notes are on the crystal's structure and ground state.", "Its volume ends 7% smaller than in the measured structure from which it began. The calculation leaves out thermal and zero-point expansion."]}, "run_times": {"this_property": ["r²SCAN+rVV10 single point with electric field gradients (70 atoms, 64 k-points): 23 s on 16 vCPUs (AMD EPYC).", "r²SCAN+rVV10 single point (70 atoms, 64 k-points): 2.0 min on 16 vCPUs (Intel Xeon).", "Together these used 38 vCPU-minutes."]}}